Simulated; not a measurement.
{"formula": "IrPtB", "space_group": "P2_1/m", "property": "optical response and colour of a metal", "method": {"name": "r²SCAN", "program": "dft", "known_error": "In our tests on 21 metals, its reflectance near 633 nm missed the measured one by 4 percentage points in the median, but by 19 to 28 in copper, TiN and AuAl₂, and in an earlier test by 38 in VN."}, "notes": ["The spectrum is that of independent particles, without local fields or spin–orbit coupling. The free electrons' damping isn't calculated, but taken as 0.1 eV. The transitions between bands are smeared by 0.1 eV, and their lifetimes, which would smooth peaks and dips, are left out.", "A reflectance is a flat surface's at normal incidence, and the colour is that of its mirror reflection in daylight. They and ε are means over polarisations. The film is free-standing and has that mean ε, and the sunlight is AM1.5G. The sphere is far smaller than the wavelength, and a value for a range is a mean over photon energy.", "The lowest plasmon is taken as the first energy at which ε₁ rises through zero with an ε₂ under 2, or under 5 if that zero is sharp."], "caution": "The crystal's structure or ground state is in some doubt; see the notes after the results.", "structure": {"cell": {"a": 5.465, "b": 2.827, "c": 5.685, "beta": 119.48}, "sites": [["Ir", "2e", 0.25, 0.25, 0.374], ["Pt", "2e", 0.2392, 0.25, 0.8768], ["B", "2e", 0.5927, 0.25, 0.3022]], "relaxed_in": "r²SCAN", "starting_structure": "a calculated one from the Alexandria database"}, "values": {"unscreened_plasma_energy_of_free_electrons_eV": 6.63, "least_unscreened_plasma_energy_over_polarisations_eV": 6.23, "polarisation_of_plasmon_and_onset": "in the direction in which the crystal conducts best", "lowest_plasmon_eV": null, "interband_onset_eV": null, "reflectance_percent": {"450 nm": 53, "550 nm": 61, "633 nm": 67, "650 nm": 68}, "permittivity_at_633_nm": {"ε1": -11, "ε2": 18}, "interband_ε2": {"0.5 eV": 74, "0.75 eV": 71, "1 eV": 40, "1.25 eV": 31, "1.5 eV": 23, "2 eV": 17, "3 eV": 11, "5 eV": 8.4}, "plasmonic_quality_−ε1/ε2_at_633_nm": 0.61, "colour_CIELAB": {"L*": 83, "a*": 1, "b*": 9, "C*": 9}, "sunlight_absorbed_by_an_opaque_piece_percent": 30, "daylight_through_a_10_nm_film_percent": 27, "width_of_hyperbolic_range_eV": 0.0, "absorption_of_a_small_sphere_in_water_um2_per_um3": {"400 to 700 nm": 19, "700 to 1350 nm": 3.4}, "mean_interband_ε2_from_800_to_2500_nm": 47}, "ground_state": {"method": "r²SCAN", "program": "dft", "energy_above_hull_meV_per_atom": 77, "magnetic_order": "none"}, "notes_on_the_results": {"notes": ["The free electrons' plasma energy is 6.63 eV (7.1 along b, 6.5 along c and 6.2 perpendicular to the bc plane). The plasmon is given for light polarised in the direction in which the crystal conducts best. That polarisation's ε₁ first rises through zero at 3.84 eV, but with an ε₂ of 8.8 that is too damped to count as a plasmon. That polarisation has no plasmon up to 24 eV.", "For light polarised in the direction in which the crystal conducts best, the ε₂ of the transitions between bands is already over 1 at 0.3 eV, the lowest energy that is looked at, so no onset is given.", "At 633 nm, depending on the polarisation, the reflectance runs from 64 to 71%, a contrast of 8 points by the unrounded values.", "The absorption of a small sphere of it in water has no strong, clear peak between 0.5 and 5 eV, but rises to 50 μm² per μm³ by 5 eV. The sphere's plasmon needs ε₁ near −3.5 and a small ε₂.", "From 5.91 eV to 8 eV, the highest that is looked at, ε₁ is negative for one polarisation and positive for another, and that is the widest of several such stretches. But to count as hyperbolic it has to be larger in size than ε₂ in both, and no such range is 0.05 eV wide. Within that stretch it comes nearest at 6.32 eV, where ε is −1.4 + 9.1i nearly perpendicular to the bc plane and 1.2 + 7.5i at 6° from c.", "The remaining notes are on the crystal's structure and ground state.", "The crystal lies 77 meV per atom above another structure of this formula, one from our own calculations in space group Fddd."]}, "run_times": {"this_property": ["r²SCAN single point with independent-particle optics (6 atoms, 792 k-points, 396-point k-mesh for the optics, 84 bands, k·p interpolation between the k-points): 89 s on 4 vCPUs (Intel Xeon)."]}}